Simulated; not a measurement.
{"formula": "Ti6Pd5Sn", "space_group": "Cmmm", "property": "altermagnetism and spin splitting", "method": {"name": "r²SCAN", "program": "dft", "known_error": "Its classing of a given order agreed with a second analysis for all 137 antiferromagnets in our tests, so it is as sure as the calculated order and structure."}, "notes": ["In the calculated order, spins are parallel out to 2.87 Å, and opposed in all of the Ti1–Ti1 pairs at 3.73 Å and in all of the Ti2–Ti2 pairs at 3.90 Å. An element's sites are numbered as they come in the structure. The real crystal's pattern can be another.", "The values leave out spin–orbit coupling.", "The remaining notes are on the crystal's structure and ground state.", "r²SCAN can give a metal moments that are too large, or that the real one lacks, and can choose the wrong order."], "caution": "The crystal's structure or ground state is in some doubt; see the notes after the results.", "values": {"is_altermagnet": false, "largest_spin_moment_within_a_sphere_μB": 0.72}, "structure": {"cell": {"a": 3.995, "b": 12.083, "c": 7.98}, "sites": [["Ti", "4k", 0, 0, 0.2337], ["Ti", "8n", 0, 0.3301, 0.2445], ["Pd", "2b", 0.5, 0, 0], ["Pd", "4i", 0, 0.1675, 0], ["Pd", "4j", 0, 0.1674, 0.5], ["Sn", "2c", 0.5, 0, 0.5]], "relaxed_in": "r²SCAN", "starting_structure": "a calculated one from the Alexandria database"}, "ground_state": {"method": "r²SCAN", "program": "dft", "energy_above_hull_meV_per_atom": 38, "magnetic_order": "antiferromagnetic", "kind_of_order_is_decided_in_this_method": false}, "notes_on_the_results": {"notes": ["It isn't an altermagnet, since an inversion takes one spin's atoms to the other's, which makes the two spins' bands the same at every k-point. None of the orders that were searched is one.", "The remaining notes are on the crystal's structure and ground state.", "The magnetic order is undecided, since the lowest states are too close to rank with confidence."]}}